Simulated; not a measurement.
{"formula": "Hf3ZrO8", "space_group": "P1", "property": "point defect", "of": {"defect": "Nb on Hf's site", "site": ["Hf", "1a", 0, 0.5007, 0.4353]}, "method": {"name": "DD-RSH-CAM supercell at one k-point, with the atoms held where r²SCAN left them after a search in PBEsol, and corrected for its size", "program": "VASP 6.6.1, with our DFT code for the band gap and the permittivities, and pydefect 0.10.1 for the correction", "known_error": "Seventeen donors' levels were 0.19 eV from measured ones on average, but the six deeper than 0.1 eV were 0.4 off and the worst 1.7."}, "notes": ["Where Nb has a partly filled d or f shell, its levels are less sure, since its structures and spins are r²SCAN's, and a hybrid too can misplace such a shell.", "Each charge's spin was chosen in PBEsol, at a k-point that splits degenerate levels, so a higher one may be the true one. Only the nearest neighbours are listed, so longer bonds may be left out.", "The remaining notes are on the crystal's structure and ground state.", "The gap in r²SCAN is typically 20 to 30% too narrow, by our tests."], "structure": {"cell": {"a": 5.041, "b": 5.069, "c": 5.256, "alpha": 90.09, "beta": 90.01, "gamma": 90.15}, "sites": [["Hf", "1a", 0, 0, 0], ["Hf", "1a", 0, 0.5007, 0.4353], ["Hf", "1a", 0.5346, 0.5004, 0.9356], ["Zr", "1a", 0.5329, 0.0008, 0.4989], ["O", "1a", 0.1954, 0.1417, 0.3358], ["O", "1a", 0.2008, 0.6429, 0.1035], ["O", "1a", 0.3369, 0.1406, 0.8374], ["O", "1a", 0.3373, 0.6371, 0.6027], ["O", "1a", 0.7301, 0.2514, 0.1981], ["O", "1a", 0.7312, 0.7498, 0.2353], ["O", "1a", 0.8069, 0.2504, 0.7001], ["O", "1a", 0.8076, 0.7491, 0.7367]], "relaxed_in": "r²SCAN", "starting_structure": "an ordered model of a disordered alloy, made by putting other elements into a structure from the Materials Project or the Crystallography Open Database and relaxing it with the learned potential PET-OMat"}, "values": {"host_band_gap_eV": 6.78, "stable_charges": [1, 0, -1], "transition_levels": [{"charges": "+1/0", "above_valence_band_eV": 4.06, "below_conduction_band_eV": 2.72}, {"charges": "0/-1", "above_valence_band_eV": 4.7, "below_conduction_band_eV": 2.08}]}, "ground_state": {"method": "r²SCAN", "program": "our DFT code", "energy_above_hull_meV_per_atom": 20, "magnetic_order": "none"}, "repeats": [{"of": "the study of a defect in DD-RSH-CAM", "report": ["Our DFT code repeated one DD-RSH-CAM run for each charge that counts, on the structure that was picked from VASP's runs, with its own PAW files. Counting from the valence-band top, it has (+1/0) at 4.35 eV (4.06 eV); (0/−1) at 4.95 eV (4.70 eV). VASP's values are in brackets. The gap, the step from the supercell's k-point to the true valence-band top and the permittivity weren't repeated. Our DFT code's orbitals weren't examined, so VASP's runs decide which states count."], "run_times": {"this_calculation": ["Our DFT code, DD-RSH-CAM single point, 4 runs (96 atoms, 1 k-point): from 7.6 min to 39 min (spin-polarised) on 16 vCPUs (AMD EPYC), summing to 76 min.", "pydefect, finite-size charge corrections, 2 runs: 3 s each on 4 vCPUs (AMD EPYC).", "Our DFT code, r²SCAN single point with band energies (12 atoms, 128 k-points, bands at 26 k-points): 20 s on 4 vCPUs (AMD EPYC).", "Together these used 20 vCPU-hours."]}}], "notes_on_the_results": {"notes": ["Charges from +1 to −1 were calculated, in a supercell of 96 atoms whose images lie 10.5 Å apart. There, at one mean-value k-point, away from Γ, VASP relaxed eleven defect structures with PBEsol, and then, with r²SCAN, the best at each charge that the defect held. A relaxation stops, often at its first step in the second functional, once it is predicted to gain under 4 meV more in the first or 8 meV in the second, and that gain is counted. One that runs out of steps may have up to 50 meV left. The size correction (after Kumagai and Oba) uses a static permittivity of 20 to 25 by axis. Of three sites it is on the one that is lowest at a charge of +1, by 0.00 and 0.01 eV in PBEsol. Its other charges were started only there, and on another site its levels may differ.", "VASP then ran DD-RSH-CAM on three of the defect's structures and on the perfect cell, with the atoms held. Those are the states that were stable in r²SCAN or might become so, and the hybrid hasn't tested any other charge. The valence-band top is the perfect cell's highest level, moved by r²SCAN's step from its k-point to the true top, and the gap of 6.8 eV is DD-RSH-CAM's by our DFT code. These values leave out spin–orbit coupling, which narrows the ground state's gap by 0.03 eV. DD-RSH-CAM's share of exact exchange falls from 100% at short range to 21% at long range, which is the inverse of the crystal's electronic permittivity, and is half way between at 0.3 Å. Where a band edge is made of d levels whose shell isn't full, DD-RSH-CAM's gap can be far too wide: by 1 to 3 eV in the monoxides from MnO to NiO (Liu et al., 2020, J. Phys.: Condens. Matter 32, 015502). In our tests it is 0.7 eV too wide in TiO₂, whose shell is empty, and in LiCoO₂, whose cobalt has no moment, it is 6.5 eV where HSE06 gives 4.2.", "As the Fermi level rises through the gap, the defect's charge goes from +1 to 0, then −1. (+1/0) lies 4.06 eV above the valence-band top and 2.72 eV below the conduction-band bottom. (0/−1) lies 4.70 eV above the valence-band top and 2.08 eV below the conduction-band bottom.", "Counting from the valence-band top, the study from r²SCAN's energies, in HSE06's gap of 5.8 eV, has (+1/0) at 3.75 eV; (0/−1) at 4.20 eV. That puts (+1/0) 2.03 eV and (0/−1) 1.58 eV below HSE06's conduction-band bottom.", "At a charge of +1, it has 7 O at 1.93 to 2.23 Å, where Hf had 7 O at 2.03 to 2.24 Å. At a charge of 0, with one unpaired electron and 93% of the atoms' spin on one Nb, it has 7 O at 2.05 to 2.27 Å, where Hf had 7 O at 2.03 to 2.24 Å. At a charge of −1, with two unpaired electrons and 93% of the atoms' spin on one Nb, it has 7 O at 2.13 to 2.32 Å, where Hf had 7 O at 2.03 to 2.24 Å."]}, "run_times": {"this_property": ["Our DFT code, r²SCAN DFPT permittivity and Born charges with their ground state (12 atoms, 90 k-points, 90-point k-mesh for the density and further k-points of its own for the field's response): 11 s on 16 vCPUs (AMD EPYC).", "Our DFT code, RPA@r²SCAN dielectric matrix at one q-point with its ground state (12 atoms, 4 k-points, 1,206 empty bands, 150 eV screening cutoff): 18 s on 16 vCPUs (Intel Xeon).", "Our DFT code, DD-RSH-CAM single point (12 atoms, 36 k-points): 51 s on 16 vCPUs (AMD EPYC).", "Our DFT code, DD-RSH-CAM's screened stand-in single point with band energies (12 atoms, 36 k-points, bands at 2 k-points): 80 s on 16 vCPUs (AMD EPYC).", "Our DFT code, r²SCAN single point (12 atoms, 90 k-points): 11 s on 4 vCPUs (AMD EPYC).", "Our DFT code, HSE06 single point with band energies (12 atoms, 36 k-points, bands at 2 k-points): 37 s on 16 vCPUs (AMD EPYC).", "Our DFT code, r²SCAN single point with band energies (12 atoms, 128 k-points, bands at 4 k-points): 13 s on 4 vCPUs (AMD EPYC).", "Our DFT code, r²SCAN DFPT Γ-point phonons, permittivity and Born charges with their ground state (12 atoms, 90 k-points, 90-point k-mesh for the density and further k-points of its own for the field's response): 76 s on 16 vCPUs (Intel Xeon).", "pydefect, finite-size charge corrections, 13 runs: 2 to 3 s each on 4 vCPUs (AMD EPYC), summing to 35 s.", "Its runs, timed or not, include those on the perfect crystal, and the semilocal search for the defect's structures."]}}